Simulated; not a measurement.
{"formula": "CsCu2Mn3Te6", "space_group": "C2/m", "property": "relaxed structure and formation energy", "method": {"name": "r²SCAN+rVV10", "program": "dft"}, "notes": ["A learned potential took the relaxation's first steps, and DFT finished it. No distortion of lower symmetry was looked for, except any that an order of spins or orbitals brings, so the crystal may be unstable against one.", "The values with spin–orbit coupling rest on a further run, with no atom moved and the spins started along c. All the others leave it out.", "The hull is built from a list of measured and predicted phases of these elements, in the same method. Most of those were relaxed by a learned potential and then loosely by DFT, which in a few left the potential's cell as it was.", "In our tests the cohesive energies of 22 transition metals missed by 0.4 eV per atom on average, and a compound carries its elements' errors in proportion.", "The states at the Fermi level are averaged over about 0.1 eV.", "A label such as Mn1 counts that element's sites, in the structure's order.", "The formation energy is relative to bcc Cs, fcc Cu, antiferromagnetic δ-Mn (lower in r²SCAN+rVV10 than its usual form) and trigonal Te.", "Our list of phases has no other structure of this formula, so none was compared.", "r²SCAN+rVV10 can give a metal moments that are too large, or that the real one lacks, and can choose the wrong order."], "values": {"formation_energy_eV_per_atom": -0.519, "energy_above_hull_meV_per_atom": 17, "cohesive_energy_eV_per_atom": 3.39, "band_gap_eV": 0.0, "states_at_fermi_level_per_eV_per_atom": 0.38, "unenhanced_sommerfeld_coefficient_mJ_per_K2_per_mol_of_atoms": 0.9, "density_g_per_cm3": 6.14, "volume_Å3_per_atom": 26.82, "magnetic_order": "ferromagnetic", "kind_of_order_is_decided_in_this_method": true, "net_moment_μB_per_formula_unit": 12.01, "formation_energy_with_spin_orbit_eV_per_atom": -0.516, "band_gap_with_spin_orbit_eV": 0.0, "states_at_fermi_level_with_spin_orbit_per_eV_per_atom": 0.4, "dimensions_of_bonding": 3, "is_polar": false, "nearest_neighbours_Å": {"Cu–Te": 2.56, "Cu–Mn": 2.65, "Mn–Te": 2.76, "Cs–Te": 3.82}, "neighbours": {"Cs": "10 Te (4 at 3.82, 2 at 4.04 and 4 at 4.08 Å) and 2 Cs at 4.04 Å", "Cu": "4 Te (1 at 2.56, 2 at 2.63 and 1 at 2.64 Å), 2 Cu at 2.64 Å and 1 Mn at 2.65 Å [CuTe₄ tetrahedron, angles 100 to 119°]", "Mn1": "6 Te (4 at 2.79 and 2 at 2.85 Å) [MnTe₆ octahedron]", "Mn2": "1 Cu at 2.65 Å and 6 Te at 2.76 to 2.89 Å [MnTe₆ octahedron, angles 85 to 95°]", "Te1": "4 Mn (2 at 2.76, 1 at 2.85 and 1 at 2.86 Å) and 1 Cs at 4.04 Å", "Te2": "3 Cu (1 at 2.56 and 2 at 2.63 Å), 2 Mn at 2.89 Å and 2 Cs at 3.82 Å", "Te3": "1 Cu at 2.64 Å, 3 Mn (2 at 2.79 and 1 at 2.84 Å) and 2 Cs at 4.08 Å"}, "shortest_distances_of_other_pairs_Å": {"Mn–Mn": 3.95}, "lowest_mixture_of_other_formulas": [{"formula": "CuMn2Te4", "space_group": "Fd-3m", "share_of_atoms": 0.438, "formation_energy_eV_per_atom": -0.376, "structure_is_by_analogy": true}, {"formula": "Cs2Mn3Te4", "space_group": "Ibam", "share_of_atoms": 0.375, "formation_energy_eV_per_atom": -0.953, "structure_is_from": "the Materials Project"}, {"formula": "Cu5Te4", "space_group": "Pmm2", "share_of_atoms": 0.188, "formation_energy_eV_per_atom": -0.076, "structure_is_from": "our own calculations"}], "energy_above_that_mixture_meV_per_atom": 17}, "structure": {"cell": {"a": 17.476, "b": 4.041, "c": 9.903, "beta": 113.04}, "sites": [["Cs", "2a", 0, 0, 0], ["Cu", "4i", 0.2793, 0, 0.0912], ["Mn", "2c", 0, 0, 0.5], ["Mn", "4i", 0.2894, 0, 0.3654], ["Te", "4i", 0.1447, 0, 0.4331], ["Te", "4i", 0.2985, 0, 0.8481], ["Te", "4i", 0.4319, 0, 0.2939]], "relaxed_in": "r²SCAN+rVV10", "before_relaxation": {"source": "a guess, made by putting other elements into another crystal's structure, and relaxing or resizing it with learned potentials", "space_group": "C2/m", "cell": {"a": 17.564, "b": 4.064, "c": 10.02, "beta": 113.18}, "sites": [["Cs", "2a", 0, 0, 0], ["Cu", "4i", 0.2801, 0, 0.0917], ["Mn", "2c", 0, 0, 0.5], ["Mn", "4i", 0.2895, 0, 0.3646], ["Te", "4i", 0.1449, 0, 0.4368], ["Te", "4i", 0.298, 0, 0.8487], ["Te", "4i", 0.4331, 0, 0.2932]]}}, "notes_on_the_results": {"notes": ["Through its 4 Te, Cu shares a face with 1 Mn, edges with 2 Cu, and corners with 2 Cu (Cu–Te–Cu 100°) and 6 Mn. Through its 6 Te, Mn1 shares edges with 6 Mn, and corners with 4 Cu and 2 Mn (Mn–Te–Mn 180°). Through its 6 Te, Mn2 shares a face with 1 Cu, edges with 6 Mn, and corners with 4 Cu and 1 Mn (Mn–Te–Mn 180°). That count leaves out Cs.", "The relaxed crystal is itself among the listed phases, one built by analogy with a form of CsCu₂Sc₃Te₆."], "on_the_method": {"known_error": "On compounds with a large volume per atom in our tests, it missed measured formation enthalpies by 0.06 eV per atom and volumes by 1.7% on average. Its competing phases and elements may have used any of our builds. Put on one zero, their energies agreed within 0.13 meV per atom in nine of ten, but about one magnetic run in fifty ended in another state."}}, "run_times": {"relaxation_and_ground_state": ["The learned potential PET-OMat, first guess at the structure, which DFT may not use (12 atoms): 14 s on 4 vCPUs (AMD EPYC).", "r²SCAN+rVV10 single point (12 atoms, 36 k-points, spin-polarised): 47 s on 4 vCPUs (Intel Xeon).", "r²SCAN+rVV10 single point, 18 runs (spin-polarised): from 12 s (12 atoms, 144 k-points, light settings) to 3.5 min (48 atoms, 75 k-points) on 16 vCPUs (Intel Xeon), summing to 20 min.", "r²SCAN+rVV10 relaxation, 3 runs (spin-polarised): from 27 s (12 atoms, 120 k-points, 6 steps) to 2.0 min (24 atoms, 72 k-points, 7 steps) on 16 vCPUs, summing to 3.8 min.", "r²SCAN+rVV10 single point with band energies, 2 runs (12 atoms, 300 k-points, spin-polarised): 71 s (bands at 23 k-points) and 1.7 min (bands at 225 k-points) on 16 vCPUs (Intel Xeon).", "r²SCAN+rVV10 single point with density of states (12 atoms, 60 k-points, 480-point k-mesh for the density of states, spin-polarised): 47 s on 16 vCPUs (Intel Xeon).", "r²SCAN+rVV10+SOC single point with density of states (12 atoms, 60 k-points, 480-point k-mesh for the density of states): 89 s on 16 vCPUs (Intel Xeon).", "Together these used 7.7 vCPU-hours."]}}